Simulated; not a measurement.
{"formula": "Y2Ni3RhSi4", "space_group": "P-4m2", "property": "electric field gradients and quadrupole couplings", "method": {"name": "r²SCAN", "program": "dft", "known_error": "In our tests on 74 crystals, 83 quadrupole couplings of various elements lay typically 10% from the measured ones, and within 25% four times in five, though small ones can be far off."}, "caution": "Some of these results are doubtful; see the notes after them.", "structure": {"cell": {"a": 3.93, "c": 9.698}, "sites": [["Y", "2g", 0, 0.5, 0.2584], ["Ni", "1a", 0, 0, 0], ["Ni", "2g", 0, 0.5, 0.6241], ["Rh", "1b", 0.5, 0.5, 0], ["Si", "1c", 0.5, 0.5, 0.5], ["Si", "1d", 0, 0, 0.5], ["Si", "2g", 0, 0.5, 0.8621]], "relaxed_in": "r²SCAN", "starting_structure": "a calculated one from the Alexandria database"}, "values": {"sites": null}, "ground_state": {"method": "r²SCAN", "program": "dft", "energy_above_hull_meV_per_atom": 9, "magnetic_order": "none"}, "notes_on_the_results": {"notes": ["The gradients are for atoms at rest. Vzz is the tensor's principal value of largest size, in 10²¹ V/m², and η its asymmetry. C_Q is the size of eQVzz/h, for ⁶¹Ni, which has spin 3/2 and Q = +162 mb (Stone, IAEA, INDC(NDS)-0833, 2021). A site's number counts its element's sites in the structure's order. None is given as a value, since a gradient at Ni didn't settle.", "At Ni1, Vzz = −1.79 along c and η = 0, so ⁶¹Ni has C_Q = 7.03 MHz and its NQR line at 3.51 MHz.", "The gradient at Ni2 didn't settle, since its Vzz of about −0.26 changes by 0.09 on a coarser mesh of k-points.", "By Löwdin's projections, Ni1's d orbitals hold 8.84 electrons, and dxy + dx²−y² − (dxz + dyz)/2 − dz² is −0.08, with z along the axis of Vzz. These counts move charge from anions to cations, so they compare only between sites with like neighbours, and to about 0.03 electron. A positive imbalance makes Vzz more positive, but uneven p orbitals, which aren't counted, often outweigh it.", "Vzz at other sites: Y +2.57, Rh −3.90, Si1 −3.31, Si2 −3.28, Si3 +1.13.", "At another element's site that isn't called unsure, a coarser mesh of k-points may change the gradient by up to a quarter, or by 0.04 × 10²¹ V/m² where it is small."]}, "run_times": {"this_property": ["r²SCAN single point with electric field gradients (10 atoms, 2,700 k-points): 28 s on 16 vCPUs (AMD EPYC).", "r²SCAN single point with electric field gradients (10 atoms, 1,280 k-points): 54 s on 4 vCPUs (AMD EPYC).", "r²SCAN single point (10 atoms, 588 k-points): 32 s on 4 vCPUs (AMD EPYC).", "Together these used 13 vCPU-minutes."]}}